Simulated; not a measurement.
{"formula": "YAl2", "space_group": "Fd-3m", "property": "the elastic constants, and the bulk, shear and Young's moduli, in a hybrid", "method": {"name": "small strains in a hybrid, starting from the crystal as relaxed in B3LYP", "program": "dft", "run_in": "B3LYP", "as_run": ["The DFT code strained the relaxed crystal in B3LYP. Its stresses are corrected for a coarse k-mesh by runs of r²SCAN. r²SCAN has next to no gap there, so that correction is rough. With unscreened exchange a metal's shear constants may be further off."], "in_general": "The crystal is strained slightly along each independent direction, in the hybrid that relaxed it and its own magnetic order. Each cell's atoms are relaxed on a coarse k-mesh, and r²SCAN's change of stress on a fine one corrects for that, except in a magnetic or correlated insulator, or where a strain nearly closes r²SCAN's gap. The moduli are Hill's means at 0 K. The DFT code relaxes the crystal and each strained cell's atoms, and gives the stresses. Our own scripts combine them and fit the constants.", "caveats": ["Those differ slightly, which adds to the error of any difference between the runs, and can by itself fail a check."]}, "caution": "Some of these results are doubtful; see the notes after them.", "values": {"bulk_modulus_in_GPa": 79, "shear_modulus_in_GPa": 60, "Young's_modulus_in_GPa": 144}, "structure": {"origin_choice": 2, "cell": {"a": 7.91}, "sites": [["Y", "8a", 0.125, 0.125, 0.125], ["Al", "16d", 0.5, 0.5, 0.5]], "relaxed_in": "B3LYP", "starting_structure": "a calculated one from the Materials Project"}, "notes_on_the_results": {"notes": ["The DFT code strained the relaxed crystal in B3LYP. Its stresses are corrected for a coarse k-mesh by runs of r²SCAN. r²SCAN has next to no gap there, so that correction is rough. With unscreened exchange a metal's shear constants may be further off.", "Elastic constants in GPa (atoms relaxed under strains of about 2%): C₁₁ = 171, C₁₂ = 32.7, C₄₄ = 54.6.", "A polycrystal, by Hill's mean: bulk modulus 78.9 GPa, shear modulus 60.1 GPa, Young's modulus 144 GPa, Poisson's ratio 0.20.", "With 216 k-points on the coarse mesh in place of 125, the bulk and shear moduli are 78.9 and 55.6 GPa, and single strains' stiffnesses move by up to 12%.", "Held at the hybrid's lattice and not its own, and with its atoms relaxed, r²SCAN gives a bulk modulus of 78.6 GPa and a shear modulus of 64.5 GPa."], "on_the_method": {"caveats": ["With 216 k-points on the coarse mesh in place of 125, the bulk and shear moduli are 78.9 and 55.6 GPa, and single strains' stiffnesses move by up to 12%."]}}, "run_times": {"this_calculation": ["r²SCAN relaxation in a fixed cell for the elastic constants, 3 runs (6 atoms, 12×12×12 k-mesh): from 6 s (1 step) to 29 s (3 steps) on 16 vCPUs, summing to 45 s.", "B3LYP relaxation in a fixed cell for the elastic constants, 2 runs (6 atoms, 5×5×5 k-mesh): 1.7 min (3 steps) and 2.9 min (4 steps) on 16 vCPUs (Intel Xeon).", "r²SCAN single point for the elastic constants, 4 runs (6 atoms): from 6 s (5×5×5 k-mesh) to 7 s (6×6×6 k-mesh) on 4 vCPUs (Intel Xeon), summing to 26 s.", "r²SCAN single point for the elastic constants, 2 runs (6 atoms, 12×12×12 k-mesh): 12 to 15 s each on 16 vCPUs (Intel Xeon).", "B3LYP single point for the elastic constants, 2 runs (6 atoms, 6×6×6 k-mesh): 80 s to 1.8 min each on 16 vCPUs (Intel Xeon).", "Together these used 2.4 vCPU-hours."]}}